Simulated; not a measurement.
{"material": "amorphous SiO₂/largely crystalline HfO₂ with an oxide layer of 75% V and 25% La", "family": "dipole layers between amorphous silica and largely crystalline hafnia", "design": {"dopant": "La", "codopant": "V", "share": 75}, "added_cations_1e14_per_cm2": {"La": 1.81, "V": 5.44}, "method": "Learned potentials made this structure. NEP89 quenched the two films, and PET-MAD relaxed them, and then, with every mass set to 25 u, melted the middle of the stack at 5000 K, held it at 3200 K for 4.5 ps, cooled it to 1400 K in 9 ps and then to 100 K, and relaxed it. r²SCAN at 500 eV (PAW, Γ point, dipole correction) then relaxed it for up to 12 steps, towards 0.12 eV/Å. Atoms tagged 0 stayed where the potentials put them, and those tagged 2 moved as one body. The undoped stacks' and crystalline oxides' values were calculated beforehand in the DFT code, with the same PAW files. A threshold shift is the vacuum step of a blank, which is the same stack with a layer of HfO₂, less this stack's.", "check_against_measurements": "This method missed its check: for six elements, differences between mean shifts were 0.32 V off, where 0.25 was allowed and predicting no change gives 0.44. That supports a large change's direction, and not its size. The other quantities are unchecked. No measured shift was compared for V.", "limits": "There is no silicon channel, gate metal or fixed charge, and the layer was put at the interface by hand. The potentials have no explicit long-range electrostatics. PET-MAD's energies favour large dipoles more than r²SCAN's do, so it probably exaggerates differences between layers. The slab's free faces can set its gap. The melt's height is fixed by an assumed volume for each oxide, which the added thickness mostly repeats.", "note": "This is one small glass. Its step scatters from glass to glass by 0.6 to 1.2 V, depending on the layer, so only the mean of many is a prediction. A state's shares are as the DFT code divides it among the atoms, and another division would give other shares.", "zero_of_the_shifts": "The blank only adds HfO₂ to HfO₂, which should shift nothing, yet its vacuum step lies 0.26 ± 0.05 V from that of the stack with no layer, for an unknown cause. So the zero of these shifts is unsure by about that much, and those from the blank were mostly more negative than the measured ones.", "threshold_shift_of_all_cells_V": {"mean": -0.343, "standard_error": 0.073, "cells": 127, "mean_from_the_stack_with_no_layer": -0.077}, "r2SCAN": {"vacuum_step_hafnia_less_silica_eV": -1.014, "slab_gap_eV": 2.008, "highest_filled_state_shares": {"Si": 0.0, "O": 0.95, "Hf": 0.05, "La": 0.0, "V": 0.0}, "lowest_empty_state_shares": {"Si": 0.0, "O": 0.23, "Hf": 0.03, "La": 0.0, "V": 0.74}, "threshold_shift_V": -0.234, "largest_force_left_eV_per_angstrom": 0.071, "dopants": {"La": {"effective_coordination_number": 5.51, "oxygen_bond_angstrom": 2.408, "share_of_its_oxygens_on_Si": 0.08, "share_of_its_oxygens_on_Hf": 0.75}, "V": {"effective_coordination_number": 4.15, "oxygen_bond_angstrom": 1.744, "share_of_its_oxygens_on_Si": 0.09, "share_of_its_oxygens_on_Hf": 0.65}}, "Si_O_Si_bridges": 46, "oxygens_on_one_Si": 4, "O_O_bonds": 0}, "structure_from_the_learned_potentials": {"cell_angstrom": [10.5, 10.5, 30.0], "elements": "Si O O O O O O Si O Si O O Si O Si Si O O O O O O O Si O Si Si Si O Si O O Si O Si O O O Si Si O O O O O O Si Si O O O O O O Si Si O O O O O Si Si O O O O Si O Si O Si Hf O O Hf O O Hf Hf Hf O O Hf O O Hf O O O O O O Hf Hf O O Hf O O O O O O O O Hf O O Hf O O Hf Hf O O Hf O O O O O O Hf O Hf O O O Hf O O O Hf Hf Hf Hf O O O O O Hf Hf O La O V V O O O O V O O O V O O La O O O O O O O V V", "tags": "11101010101011101001100101010110001111101001011000011100110100110100000121111222111222112121221211121112111222122122121122212111121221212121222211111111111111111111111111", "positions_angstrom": [[7.145, 4.076, 12.045], [2.469, 10.344, 11.423], [0.392, 5.076, 13.617], [4.388, 4.452, 6.181], [2.445, 7.612, 11.606], [7.135, 4.186, 6.114], [2.138, 2.524, 11.833], [8.097, 5.47, 6.489], [6.908, 2.498, 12.267], [2.338, 1.19, 5.925], [6.305, 1.349, 9.93], [5.652, 2.505, 7.558], [5.528, 7.31, 9.745], [6.993, 6.617, 9.925], [9.835, 5.085, 12.421], [0.326, 8.301, 8.55], [5.646, 8.618, 10.708], [5.387, 7.601, 8.159], [7.51, 8.94, 7.092], [6.669, 10.494, 12.206], [3.401, 5.549, 12.73], [2.685, 3.723, 7.893], [7.8, 0.941, 7.683], [1.274, 3.593, 10.907], [9.202, 10.196, 5.537], [6.102, 1.322, 11.54], [0.176, 9.542, 5.868], [3.055, 6.141, 11.285], [9.549, 5.746, 5.788], [3.084, 1.336, 11.222], [9.823, 6.467, 11.595], [5.148, 8.707, 5.897], [6.307, 1.23, 8.33], [0.181, 9.492, 7.482], [1.715, 8.944, 11.067], [5.809, 4.814, 12.54], [9.559, 8.132, 9.55], [4.298, 6.386, 10.265], [7.329, 5.206, 9.217], [5.132, 10.328, 6.153], [4.775, 0.702, 20.42], [1.743, 5.409, 5.953], [5.978, 4.854, 8.395], [2.056, 5.007, 10.648], [0.517, 6.892, 7.76], [3.362, 1.708, 9.662], [4.596, 4.95, 13.634], [0.481, 6.482, 6.186], [0.49, 7.967, 5.4], [2.345, 2.781, 5.468], [3.814, 0.568, 5.608], [5.018, 6.194, 14.644], [1.605, 8.735, 9.457], [10.303, 3.881, 11.447], [2.765, 4.144, 6.323], [6.256, 7.944, 6.828], [7.541, 4.198, 10.457], [8.113, 8.442, 11.761], [8.501, 5.274, 8.065], [4.517, 1.402, 11.986], [6.557, 0.323, 5.49], [7.849, 10.387, 6.421], [6.607, 8.909, 12.0], [0.221, 8.968, 11.712], [1.267, 0.123, 5.296], [1.005, 2.764, 9.535], [5.297, 0.058, 7.779], [2.272, 2.344, 8.638], [1.971, 1.234, 7.509], [5.749, 4.013, 7.004], [7.004, 6.656, 6.209], [9.518, 7.994, 11.177], [10.071, 2.262, 24.269], [7.2, 7.583, 20.98], [4.503, 5.994, 18.963], [0.567, 5.673, 20.543], [3.355, 8.243, 14.717], [3.673, 4.011, 24.696], [2.23, 7.51, 23.174], [4.821, 5.759, 24.262], [0.466, 4.536, 15.492], [4.284, 0.703, 17.457], [1.826, 5.944, 19.049], [10.069, 5.761, 24.278], [6.071, 5.76, 22.677], [6.113, 0.509, 24.643], [0.558, 9.229, 20.609], [4.754, 3.958, 20.709], [8.921, 7.513, 24.704], [1.96, 9.254, 19.149], [8.924, 0.518, 24.704], [7.232, 0.416, 21.01], [8.922, 4.01, 24.699], [4.819, 9.257, 24.268], [0.721, 2.176, 20.533], [0.82, 9.255, 22.692], [1.939, 7.504, 21.067], [5.747, 9.795, 17.26], [0.572, 8.155, 15.908], [0.864, 4.013, 24.642], [9.553, 5.682, 16.071], [2.064, 5.842, 15.68], [10.147, 1.512, 18.329], [3.348, 9.258, 22.88], [4.642, 7.569, 20.923], [1.843, 3.977, 20.989], [3.19, 7.494, 19.401], [8.6, 2.263, 22.88], [0.864, 0.511, 24.642], [7.486, 7.512, 23.17], [8.355, 4.675, 12.929], [3.672, 7.51, 24.695], [10.071, 9.261, 24.279], [5.723, 5.778, 20.588], [8.599, 9.264, 22.893], [3.345, 5.76, 22.879], [8.531, 0.416, 19.308], [0.827, 2.26, 22.687], [4.558, 9.113, 18.897], [7.287, 4.171, 21.003], [0.819, 5.764, 22.69], [3.351, 2.259, 22.886], [6.113, 4.016, 24.642], [6.028, 2.381, 20.582], [3.673, 0.508, 24.698], [5.827, 9.25, 20.605], [1.526, 3.618, 17.054], [7.091, 9.259, 18.99], [8.62, 7.828, 14.579], [7.487, 0.513, 23.176], [2.011, 0.482, 21.052], [8.598, 5.763, 22.889], [6.112, 7.506, 24.638], [8.486, 7.522, 19.316], [7.484, 4.013, 23.17], [3.209, 0.332, 19.191], [4.819, 2.26, 24.275], [9.96, 0.579, 20.799], [6.073, 2.266, 22.692], [7.258, 0.778, 17.515], [0.863, 7.512, 24.652], [6.074, 9.256, 22.685], [2.235, 4.009, 23.17], [2.236, 0.509, 23.171], [7.79, 2.378, 19.485], [4.061, 1.486, 15.177], [7.19, 5.736, 19.15], [5.115, 7.946, 14.844], [2.187, 7.512, 15.86], [1.774, 0.975, 16.3], [10.232, 2.615, 15.692], [5.512, 2.879, 18.493], [2.106, 2.011, 19.007], [9.379, 7.424, 15.916], [9.944, 7.434, 20.776], [5.295, 10.029, 15.292], [8.434, 7.82, 17.257], [0.703, 2.039, 16.995], [9.874, 3.788, 20.333], [6.2, 2.608, 15.974], [3.258, 4.1, 18.74], [4.156, 3.622, 14.398], [9.647, 9.23, 19.11], [9.55, 5.696, 19.021], [5.737, 7.891, 16.414], [8.126, 3.837, 17.636], [2.941, 7.747, 17.285], [5.956, 8.244, 13.323], [6.853, 2.548, 17.462], [8.358, 4.341, 19.332]]}, "structure_after_r2SCAN": {"cell_angstrom": [10.5, 10.5, 30.0], "elements": "Si O O O O O O Si O Si O O Si O Si Si O O O O O O O Si O Si Si Si O Si O O Si O Si O O O Si Si O O O O O O Si Si O O O O O O Si Si O O O O O Si Si O O O O Si O Si O Si Hf O O Hf O O Hf Hf Hf O O Hf O O Hf O O O O O O Hf Hf O O Hf O O O O O O O O Hf O O Hf O O Hf Hf O O Hf O O O O O O Hf O Hf O O O Hf O O O Hf Hf Hf Hf O O O O O Hf Hf O La O V V O O O O V O O O V O O La O O O O O O O V V", "tags": "11101010101011101001100101010110001111101001011000011100110100110100000121111222111222112121221211121112111222122122121122212111121221212121222211111111111111111111111111", "positions_angstrom": [[7.234, 4.143, 12.065], [2.532, 10.326, 11.38], [0.508, 5.201, 13.652], [4.388, 4.452, 6.181], [2.478, 7.622, 11.61], [7.135, 4.186, 6.114], [2.228, 2.484, 11.854], [8.097, 5.47, 6.489], [6.903, 2.577, 12.287], [2.338, 1.19, 5.925], [6.341, 1.416, 9.916], [5.652, 2.505, 7.558], [5.567, 7.342, 9.75], [7.022, 6.634, 9.901], [9.948, 5.107, 12.464], [0.326, 8.301, 8.55], [5.717, 8.659, 10.702], [5.387, 7.601, 8.159], [7.51, 8.94, 7.092], [6.849, 10.556, 12.114], [3.562, 5.702, 12.818], [2.685, 3.723, 7.893], [7.8, 0.941, 7.683], [1.371, 3.579, 10.964], [9.202, 10.196, 5.537], [6.179, 1.37, 11.523], [0.176, 9.542, 5.868], [3.145, 6.17, 11.348], [9.549, 5.746, 5.788], [3.156, 1.311, 11.204], [9.908, 6.451, 11.57], [5.148, 8.707, 5.897], [6.307, 1.23, 8.33], [0.181, 9.492, 7.482], [1.755, 8.939, 11.045], [5.958, 4.976, 12.561], [9.57, 8.134, 9.551], [4.355, 6.418, 10.293], [7.336, 5.21, 9.216], [5.132, 10.328, 6.153], [5.208, 1.021, 20.459], [1.743, 5.409, 5.953], [5.978, 4.854, 8.395], [2.189, 4.978, 10.759], [0.517, 6.892, 7.76], [3.39, 1.71, 9.643], [4.791, 5.134, 13.696], [0.481, 6.482, 6.186], [0.49, 7.967, 5.4], [2.345, 2.781, 5.468], [3.814, 0.568, 5.608], [5.242, 6.366, 14.721], [1.622, 8.717, 9.44], [10.421, 3.864, 11.546], [2.765, 4.144, 6.323], [6.256, 7.944, 6.828], [7.598, 4.234, 10.469], [8.176, 8.395, 11.77], [8.501, 5.274, 8.065], [4.595, 1.359, 11.963], [6.557, 0.323, 5.49], [7.849, 10.387, 6.421], [6.708, 8.967, 11.969], [0.267, 8.973, 11.695], [1.267, 0.123, 5.296], [1.046, 2.784, 9.577], [5.297, 0.058, 7.779], [2.272, 2.344, 8.638], [1.971, 1.234, 7.509], [5.749, 4.013, 7.004], [7.004, 6.656, 6.209], [9.581, 7.978, 11.176], [10.511, 2.604, 24.327], [7.635, 7.918, 21.036], [4.928, 6.337, 19.027], [0.981, 5.999, 20.601], [3.686, 8.566, 14.804], [4.113, 4.353, 24.753], [2.67, 7.852, 23.232], [5.261, 6.101, 24.32], [0.818, 4.824, 15.544], [4.736, 0.956, 17.476], [2.247, 6.262, 19.125], [10.509, 6.103, 24.335], [6.511, 6.102, 22.735], [6.553, 0.851, 24.701], [0.985, 9.572, 20.669], [5.211, 4.297, 20.769], [9.361, 7.855, 24.762], [2.384, 9.597, 19.212], [9.364, 0.86, 24.762], [7.666, 0.742, 21.068], [9.362, 4.352, 24.757], [5.26, 9.599, 24.325], [1.176, 2.504, 20.595], [1.26, 9.597, 22.75], [2.372, 7.85, 21.125], [6.198, 10.058, 17.296], [0.857, 8.475, 15.816], [1.304, 4.355, 24.7], [9.945, 5.977, 16.194], [2.392, 6.164, 15.587], [10.569, 1.84, 18.37], [3.788, 9.6, 22.938], [5.067, 7.908, 20.992], [2.279, 4.302, 21.037], [3.601, 7.823, 19.459], [9.04, 2.605, 22.938], [1.304, 0.854, 24.7], [7.926, 7.854, 23.228], [8.468, 4.677, 12.95], [4.112, 7.852, 24.752], [10.511, 9.603, 24.337], [6.155, 6.13, 20.642], [9.039, 9.606, 22.951], [3.785, 6.102, 22.936], [8.958, 0.748, 19.359], [1.267, 2.602, 22.744], [4.971, 9.411, 18.94], [7.745, 4.511, 21.053], [1.259, 6.106, 22.748], [3.791, 2.601, 22.943], [6.554, 4.358, 24.7], [6.45, 2.696, 20.634], [4.113, 0.85, 24.756], [6.253, 9.579, 20.662], [1.945, 3.942, 17.088], [7.51, 9.589, 19.048], [8.822, 7.962, 14.638], [7.927, 0.855, 23.234], [2.459, 0.829, 21.103], [9.038, 6.105, 22.947], [6.552, 7.848, 24.696], [8.922, 7.844, 19.38], [7.924, 4.355, 23.228], [3.647, 0.651, 19.22], [5.259, 2.602, 24.332], [10.397, 0.927, 20.846], [6.513, 2.608, 22.75], [7.685, 1.099, 17.556], [1.303, 7.854, 24.71], [6.514, 9.598, 22.743], [2.675, 4.351, 23.227], [2.676, 0.851, 23.229], [8.217, 2.712, 19.56], [4.43, 1.642, 15.217], [7.612, 6.065, 19.196], [5.4, 8.107, 14.931], [2.464, 7.822, 15.881], [2.209, 1.256, 16.38], [10.645, 2.897, 15.764], [5.914, 3.152, 18.558], [2.533, 2.323, 19.028], [9.686, 7.694, 15.947], [10.379, 7.777, 20.839], [5.797, 10.279, 15.346], [8.798, 8.177, 17.3], [1.144, 2.345, 17.059], [10.312, 4.104, 20.36], [6.58, 2.923, 16.009], [3.69, 4.432, 18.804], [4.383, 3.806, 14.474], [10.072, 9.564, 19.172], [9.967, 6.035, 19.103], [6.004, 8.107, 16.505], [8.496, 4.15, 17.7], [3.166, 8.004, 17.346], [6.083, 8.392, 13.334], [7.246, 2.853, 17.488], [8.766, 4.642, 19.412]]}, "run_times": ["melt and quench of 2 cells with the learned potential PET-MAD, 64 runs (170 atoms): 3,049 to 9,246 s each on 4 vCPUs (AMD EPYC).", "r²SCAN relaxation, 128 runs (170 atoms): 120 to 1,245 s each on 16 vCPUs (AMD EPYC, Intel Xeon).", "HSE06 single point, 4 runs (170 atoms): 857 to 1,393 s each on 16 vCPUs (AMD EPYC, Intel Xeon)."]}